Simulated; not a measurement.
{"formula": "Rb2DyBiSe4", "space_group": "P2/m", "property": "effective masses", "method": {"name": "r²SCAN+rVV10 without spin–orbit coupling or phonons, as the bare bands' conductivity masses, averaged over each edge's carriers at 300 K", "program": "Our DFT code and BoltzTraP2 26.3.1", "known_error": "Without spin–orbit coupling, masses in compounds of Tl, Pb, Bi, Po or At can be far off, and in our tests on two lead chalcogenides were about four times the measured ones or more."}, "notes": ["A carrier's mass is the harmonic mean over directions.", "The distance to the next band is the least at one k-point, among the states within 0.1 eV of the edge.", "Spin–orbit coupling on its heavy atoms can change the masses markedly.", "Real 4f levels, which are left out, can lie within the gap, and then take the place of a band edge.", "Coordinates of k are in the reciprocal axes of the conventional cell.", "The remaining notes are on the crystal's structure and ground state.", "Dy is calculated as trivalent, with its 4f electrons held in the core, so their moment and levels are left out. Its PAW file is pslibrary's, regenerated with an added f projector that was set by agreement with VASP.", "Without spin–orbit coupling, the gap in r²SCAN+rVV10 of a compound of Pb, Bi or Po can be far wider than the real one, as it is in PbTe and Bi₂Te₃."], "values": {"electron_mass_mₑ": 0.37, "electron_masses_by_direction_mₑ": {"along b": 0.2, "at 8° from the normal to the bc plane": 0.44, "at 8° from c": 1.5}, "electron_density_of_states_mass_mₑ": 0.48, "effective_density_of_conduction_states_at_300_K_per_cm3": 8.4e+18, "conduction_bottom_at": "zone-boundary point k = (0, 0, 0.5)", "distance_to_the_next_conduction_band_eV": 0.62, "hole_mass_mₑ": 0.87, "hole_masses_by_direction_mₑ": {"along a": 0.36, "along b": 2.0, "normal to the ab plane": 5.2}, "hole_density_of_states_mass_mₑ": 1.7, "effective_density_of_valence_states_at_300_K_per_cm3": 5.7e+19, "valence_top_at": "zone-boundary point k = (0, 0.5, 0.5)", "distance_to_the_next_valence_band_eV": 0.28}, "structure": {"cell": {"a": 7.38, "b": 4.232, "c": 8.259, "beta": 107.07}, "sites": [["Rb", "1a", 0, 0, 0], ["Rb", "1e", 0.5, 0.5, 0], ["Dy", "1f", 0, 0.5, 0.5], ["Bi", "1g", 0.5, 0, 0.5], ["Se", "2m", 0.2262, 0, 0.6987], ["Se", "2n", 0.2585, 0.5, 0.2975]], "relaxed_in": "r²SCAN+rVV10", "starting_structure": "a calculated one from the Alexandria database"}, "ground_state": {"method": "r²SCAN+rVV10", "program": "our DFT code", "energy_above_hull_meV_per_atom": 0, "magnetic_order_without_4f_moments": "none"}, "run_times": {"this_property": ["Our DFT code, r²SCAN+rVV10 single point with band energies (8 atoms, 36 k-points, bands at 64 k-points): 30 s on 4 vCPUs (Intel Xeon).", "Our DFT code, r²SCAN+rVV10 single point with band energies, 5 runs (8 atoms, 36 k-points): from 6 s (bands at 269 k-points) to 15 s (bands at 320 k-points) on 16 vCPUs, summing to 55 s.", "BoltzTraP2, band interpolation and Boltzmann transport (8 atoms, 5 bands, 690 irreducible k-points): 48 s on 4 vCPUs (AMD EPYC).", "Together these used 20 vCPU-minutes."]}}